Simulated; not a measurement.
{"formula": "LuMoO4Cl", "space_group": "P-1", "property": "Seebeck coefficient against doping and temperature", "of": {"carriers": "electrons"}, "method": {"name": "Boltzmann equation at a constant relaxation time, on HSE06's bands with spin–orbit coupling, as our own script fitted them to its levels and r²SCAN's", "program": "The DFT code and BoltzTraP2 26.3.1", "known_error": "In our only tests with gaps over 1 eV in r²SCAN, on three oxides and TiCoSb, whose gaps reach 2.2 eV, it fell short of all 14 measured coefficients, typically by a third."}, "notes": ["BoltzTraP2 interpolated the bands from 365 k-points that symmetry leaves distinct, and misses further points near the edges by about 2 meV.", "Each mass is that of one parabolic band with as many electrons and the same conductivity or Seebeck coefficient.", "The values without an axis are for grains of all orientations side by side. In so low a symmetry the axes are the conductivity's principal ones, which are found anew at each doping and temperature.", "While one sign of carrier conducts, the coefficient depends on how the relaxation time changes with energy, and not on its length. The second set of values has scattering in proportion to the density of states, which in doped crystals missed measurements by more, nearly always falling short, and sometimes had the wrong sign.", "The highest power factor is sought among the dopings of 10¹⁷ to 10²¹ per cm³ that give the coefficient the carriers' own sign, and leave the Fermi level within 0.5 eV of the gap.", "Doping only moves the Fermi level in the static crystal's bands, which is crude at 10²¹ per cm³. Phonon drag and polarons are left out, and whether the crystal can be so doped or so heated isn't calculated.", "The remaining notes are on the crystal's structure and ground state.", "In a wide-gap oxide of Ti, V, Nb, Ta, Mo or W, the gap in r²SCAN is typically 0 to 15% below the measured edge of absorption, by our tests."], "values": {"net_doping_per_cm3": [1e+18, 1e+19, 1e+20, 1e+21], "seebeck_coefficient_microvolt_per_K": {"300 K": [-568, -370, -183, -53], "600 K": [-664, -466, -272, -109], "900 K": [-728, -530, -334, -155]}, "seebeck_coefficient_with_scattering_by_density_of_states_microvolt_per_K": {"300 K": [-512, -316, -134, 5], "600 K": [-598, -400, -206, -31], "900 K": [-655, -457, -260, -74]}, "seebeck_coefficient_by_axis_microvolt_per_K": {"best conducting": {"300 K": [-568, -371, -182, -45], "600 K": [-657, -459, -265, -104], "900 K": [-721, -523, -327, -152]}, "second": {"300 K": [-567, -370, -185, -55], "600 K": [-667, -469, -276, -108], "900 K": [-729, -531, -334, -153]}, "third": {"300 K": [-568, -371, -184, -65], "600 K": [-671, -473, -280, -119], "900 K": [-737, -539, -343, -163]}}, "conductivity_over_relaxation_time_1e18_per_ohm_m_s": {"300 K": [0.015, 0.15, 1.5, 11], "600 K": [0.012, 0.12, 1.2, 8.7], "900 K": [0.0087, 0.086, 0.84, 6.6]}, "conductivity_over_relaxation_time_by_axis_1e18_per_ohm_m_s": {"best conducting": {"300 K": [0.021, 0.21, 2.0, 14], "600 K": [0.016, 0.16, 1.6, 11], "900 K": [0.011, 0.11, 1.1, 8.3]}, "second": {"300 K": [0.014, 0.14, 1.4, 11], "600 K": [0.011, 0.11, 1.1, 8.3], "900 K": [0.0082, 0.081, 0.79, 6.3]}, "third": {"300 K": [0.011, 0.11, 1.1, 8.5], "600 K": [0.0092, 0.092, 0.9, 6.9], "900 K": [0.0068, 0.068, 0.66, 5.4]}}, "fermi_level_above_the_conduction_band_bottom_eV": {"300 K": [-0.11, -0.04, 0.03, 0.17], "600 K": [-0.28, -0.16, -0.03, 0.13], "900 K": [-0.48, -0.3, -0.12, 0.08]}, "conductivity_mass_in_electron_masses": {"300 K": [1.8, 1.8, 1.9, 2.5], "600 K": [2.3, 2.3, 2.4, 3.2], "900 K": [3.3, 3.3, 3.4, 4.2]}, "seebeck_mass_in_electron_masses": {"300 K": [1.8, 1.8, 1.8, 1.8], "600 K": [1.9, 1.9, 1.9, 2.0], "900 K": [2.0, 2.0, 2.1, 2.1]}, "highest_power_factor_over_relaxation_time_1e10_W_per_m_K2_s": {"300 K": 5.3, "600 K": 12, "900 K": 16}, "doping_at_that_power_factor_per_cm3": {"300 K": 2e+20, "600 K": 4e+20, "900 K": 8e+20}, "seebeck_coefficient_at_that_power_factor_microvolt_per_K": {"300 K": -140, "600 K": -161, "900 K": -174}, "gap_of_these_bands_eV": 4.1}, "structure": {"cell": {"a": 5.879, "b": 6.468, "c": 6.848, "alpha": 73.78, "beta": 77.56, "gamma": 70.9}, "sites": [["Lu", "2i", 0.2414, 0.2, 0.3693], ["Mo", "2i", 0.3799, 0.3554, 0.7667], ["O", "2i", 0.0941, 0.5207, 0.6954], ["O", "2i", 0.3537, 0.2483, 0.0318], ["O", "2i", 0.4206, 0.4774, 0.3011], ["O", "2i", 0.4789, 0.1325, 0.6281], ["Cl", "2i", 0.007, 0.0282, 0.7297]], "relaxed_in": "r²SCAN", "starting_structure": "a calculated one from the Materials Project"}, "ground_state": {"method": "r²SCAN", "program": "dft", "energy_above_hull_meV_per_atom": 0, "magnetic_order": "none"}, "notes_on_the_results": {"notes": ["The bands are r²SCAN's, corrected by a fit to HSE06's own levels at 40 k-points. Near the edges the fit misses a point that is left out of it by about 2 meV, on average.", "The bands have a gap of 4.10 eV, against a gap of 3.22 eV in r²SCAN with spin–orbit coupling.", "Within 0.3 eV of their bottom, the conduction bands have minima at the zone-boundary point k = (0, 0, 0.5) (one valley). Here k is in the reciprocal axes of the conventional cell. Valleys with a barrier of under 15 meV between them count as one."]}, "run_times": {"this_property": ["r²SCAN+SOC single point with band energies, 6 runs (14 atoms, 48 k-points): from 26 s (bands at 10 k-points) to 76 s (bands at 101 k-points) on 16 vCPUs (Intel Xeon), summing to 5.4 min.", "Gaussian-process model of a hybrid's correction to the bands, 3 runs: 1 to 2 s each on 4 vCPUs (AMD EPYC), summing to 4 s.", "HSE06+SOC single point with band energies, 2 runs (14 atoms, 18 k-points, light settings): 3.4 min (bands at 12 k-points) and 4.7 min (bands at 18 k-points) on 16 vCPUs (Intel Xeon).", "BoltzTraP2, band interpolation and Boltzmann transport (14 atoms, 10 bands, 365 irreducible k-points): 3 s on 4 vCPUs (AMD EPYC).", "BoltzTraP2, band interpolation and search for valleys (14 atoms, 10 bands, 365 irreducible k-points): 1 s on 4 vCPUs (AMD EPYC).", "Together these used 3.6 vCPU-hours."]}}